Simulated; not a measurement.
{"formula": "KZnF3", "space_group": "Pm-3m", "property": "relaxed structure and ground state", "method": {"name": "BEEF-vdW", "program": "VASP 6.6.1", "in_general": "The crystal is relaxed with density functional theory in VASP, a plane-wave PAW code, using BEEF-vdW, a nonlocal van der Waals functional that was trained on molecules, solids and surfaces, with spin. DFT starts from a learned potential's guess (PET-MAD or PET-OMat) where that lies near the starting structure, and from the starting structure too where the guess goes far. A few collinear magnetic orders are tried wherever a moment survives, and the relaxation keeps the starting symmetry unless such an order lowers it. All this is at 0 K, for perfectly ordered crystals, without zero-point energy, spin–orbit coupling or a Hubbard U. VASP gives the energies, forces and stresses, and our own optimiser moves the atoms and the cell, with the stress corrected for the finite cutoff."}, "values": {"volume_Å3_per_atom": 14.48, "density_g_per_cm3": 3.7, "formation_energy_eV_per_atom": -2.678, "band_gap_eV": 3.94, "least_direct_gap_eV": 5.18, "magnetic_order": "none"}, "structure": {"cell": {"a": 4.168}, "sites": [["K", "1a", 0, 0, 0], ["Zn", "1b", 0.5, 0.5, 0.5], ["F", "3c", 0, 0.5, 0.5]], "relaxed_in": "BEEF-vdW", "starting_structure": "a measured one from the Crystallography Open Database", "before_relaxation": {"space_group": "Pm-3m", "cell": {"a": 4.05}, "sites": [["K", "1a", 0, 0, 0], ["Zn", "1b", 0.5, 0.5, 0.5], ["F", "3c", 0, 0.5, 0.5]]}}, "measured": ["Measured at an unlisted temperature: a = 4.050 Å (Wyckoff, The Structure of Crystals, second edition, 1931; COD 5910077). Cells that old were often given in kX units, and so may be 0.2% too short. The relaxed volume is 9.0% larger."], "notes_on_the_results": {"notes": ["Relaxed KZnF₃: space group Pm-3m, 5 atoms in the primitive cell, 14.48 Å³ per atom, 3.70 g/cm³", "Neighbours: K has 12 F at 2.95 Å [KF₁₂ cuboctahedron]. Zn has 6 F at 2.08 Å [ZnF₆ octahedron]. F has 2 Zn at 2.08 Å (180° apart) and 4 K at 2.95 Å. The shortest K–Zn distance is 3.61 Å.", "Formation energy: −2.678 eV per atom, from bcc K (space group Im-3m), hcp Zn (space group P6_3/mmc) and F₂ molecules.", "Magnetism: no moments survive from a start with parallel spins.", "Band gap (BEEF-vdW): 3.94 eV, indirect, from R to Γ. The least direct gap is 5.18 eV, at Γ."]}, "run_times": {"this_calculation": ["VASP, BEEF-vdW single point, 2 runs (5 atoms): 14 s (5×5×5 k-mesh, spin-polarised, light settings) and 16 s (256 k-points) on 16 vCPUs (AMD EPYC).", "The learned potential PET-OMat, finite-difference Hessian to precondition DFT's relaxation (5 atoms): 13 s on 4 vCPUs (AMD EPYC).", "VASP, BEEF-vdW relaxation (5 atoms, 5×5×5 k-mesh, 4 steps): 34 s on 16 vCPUs (AMD EPYC).", "VASP, BEEF-vdW single point with band energies (5 atoms, 128 k-points, bands at 52 k-points): 23 s on 16 vCPUs (AMD EPYC).", "Together these used 24 vCPU-minutes."]}}